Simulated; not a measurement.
{"material": "amorphous C₈₄H₉Si₇ at 2.895 g/cm³", "family": "covalent amorphous films", "design": {"base": "C", "second": "Si", "second_percent": 7, "third": "H", "third_percent": 9, "fourth": null, "fourth_percent": 0, "packing": 94}, "nominal_atomic_percent": {"C": 84.0, "H": 9.0, "Si": 7.0}, "method": "One cell of this glass, which learned potentials quenched from the melt and DFT then relaxed. One cell's values scatter about the glass's. Springs hindered gas molecules from forming while it was hot, and where there is Si they also hinder any O from bonding to C or H. The density is an input. So fast a quench leaves far more dangling bonds than a real film has, and the composition may really crystallise or unmix. VASP then calculated the cells in r²SCAN+rVV10 at one k-point, without spin. A cell counts as relaxed if no force is over 0.15 eV/Å. A learned potential proposes how the ions follow a strain or a field, and directions in which it slides are pinned. That can leave one cell's modulus a fifth too high. The moduli are Voigt's averages, an upper bound. Neighbours are counted within 0.4 Å of the sum of their covalent radii but not across four-membered rings, and their means are over the atoms other than hydrogen. The mean bond length averages each kind of bond's median, and leaves out bonds to hydrogen. The formation energy is from the elements' crystals and molecules, whose runs had their own cutoff and k-meshes, with no correction. The electrons' responses are plain r²SCAN's. The spectrum is of independent electrons on a finer mesh, with the empty bands raised by HSE06's shift. The index is at 633 nm, from ε∞ in a finite field, with that spectrum's dispersion. A defect's absorption can pull a cell's index below √ε∞.", "check_against_measurements": {"summary": "Against measurements on deposited films, at their measured densities, this method's mean error, and its root-mean-square error in a change, were: Young's modulus 15% high and 31% (9 cases, and 4 with no value); index 31% high and 76% (10 cases, and 7 with no value); dielectric constant κ 4% low and 23% (13 cases, and 1 with no value). Over amorphous materials of all sorts, they were 1% high and 2% for 50 bond lengths, and 1% high and 13% for 53 coordination numbers. The index did no better than predicting no change. No formation energy or thermal conductivity was compared.", "properties": {"Young's modulus": {"bar": "missed, with an error in a change of 31%, against a bar of 22% and 143% for predicting no change", "least_change_taken_as_resolved": "37%"}, "dielectric constant κ": {"bar": "missed, with an error in a change of 23%, against a bar of 15% and 40% for predicting no change", "least_change_taken_as_resolved": "27%"}, "mean bond length": {"bar": "missed, with an error in a change of 2.7% among films, against a bar of 2% and 22% for predicting no change", "least_change_taken_as_resolved": "4%"}, "mean coordination number": {"bar": "missed, with an error in a change of 13% (15% among films), against a bar of 10% and 69% for predicting no change", "least_change_taken_as_resolved": "17%"}}, "failed": {"refractive index": "an error in a change of 76%, against a bar of 3.5% and 18% for predicting no change"}}, "atoms_in_the_cell": {"C": 92, "H": 10, "Si": 8}, "density_g_per_cm3": 2.895, "youngs_modulus_gpa": 478.197, "mean_coordination": 3.68, "mean_bond_length_angstrom": 1.601, "formation_energy_ev_per_atom": 0.529, "pressure_gpa": 7.115, "bulk_modulus_gpa": 264.009, "shear_modulus_gpa": 199.562, "hse06_gap_between_levels_at_gamma_ev": 0.658, "failures": ["It gave no response to a field. Its gap in r²SCAN is under 0.25 eV, which is too narrow for a finite field."], "structure_from_the_learned_potential": {"cubic_cell_side_angstrom": 9.16, "positions_angstrom": {"C": [[2.628, 0.204, 0.047], [2.483, 2.215, 1.46], [9.151, 6.285, 7.168], [5.634, 2.259, 1.338], [5.141, 7.776, 0.052], [4.839, 8.32, 6.932], [6.379, 6.75, 2.482], [4.107, 8.929, 2.158], [1.255, 6.678, 0.424], [5.05, 6.907, 2.891], [5.176, 8.958, 1.075], [4.192, 4.168, 0.785], [9.113, 6.796, 2.932], [3.667, 3.32, 3.256], [7.481, 0.377, 0.345], [2.531, 1.781, 7.454], [5.367, 5.101, 7.298], [4.659, 4.524, 3.402], [8.658, 2.527, 8.06], [3.296, 8.21, 4.447], [8.347, 5.596, 2.975], [1.426, 4.553, 3.473], [7.301, 2.94, 8.633], [8.479, 0.777, 3.071], [3.161, 3.515, 1.871], [2.12, 3.366, 4.088], [6.891, 7.135, 7.327], [1.511, 2.764, 0.403], [3.325, 7.084, 5.518], [8.345, 3.228, 3.289], [3.744, 3.801, 8.489], [5.533, 1.34, 8.106], [6.985, 5.499, 2.671], [6.666, 0.313, 8.161], [4.216, 6.013, 7.688], [6.858, 3.11, 3.196], [1.832, 8.26, 3.757], [0.096, 9.153, 1.978], [1.204, 6.983, 3.637], [0.779, 5.313, 0.141], [0.494, 1.693, 8.943], [5.915, 8.13, 7.963], [3.413, 0.504, 5.016], [8.716, 3.774, 6.111], [1.808, 5.817, 4.167], [6.076, 4.276, 2.661], [2.351, 3.447, 5.558], [4.098, 5.607, 1.05], [3.364, 1.51, 0.411], [8.792, 0.703, 0.647], [2.033, 2.342, 6.235], [2.073, 4.591, 1.993], [8.734, 8.699, 7.123], [5.682, 3.755, 1.15], [0.994, 9.072, 6.919], [6.667, 8.998, 1.49], [8.183, 1.769, 6.872], [4.501, 6.564, 9.144], [8.332, 7.418, 7.707], [7.489, 5.259, 8.809], [6.44, 1.981, 2.379], [8.97, 5.12, 8.175], [2.867, 2.592, 8.604], [2.621, 8.536, 1.429], [1.626, 9.143, 2.433], [4.902, 1.264, 0.455], [3.138, 4.946, 7.576], [9.015, 4.49, 3.674], [2.236, 7.057, 1.27], [4.194, 5.785, 2.588], [1.224, 4.233, 0.824], [9.036, 3.83, 7.458], [1.533, 0.799, 8.118], [8.036, 2.532, 5.793], [4.06, 7.143, 6.673], [2.118, 1.384, 2.665], [9.073, 2.121, 3.29], [5.041, 3.658, 7.663], [2.68, 5.856, 5.216], [6.074, 2.666, 7.981], [7.749, 0.459, 7.135], [6.954, 4.034, 0.256], [3.05, 4.647, 6.02], [1.325, 2.066, 3.711], [4.536, 8.135, 3.415], [8.799, 4.846, 5.163], [7.217, 7.745, 1.954], [2.871, 5.887, 1.876], [8.767, 6.174, 5.713], [6.967, 0.697, 2.716], [8.573, 7.815, 2.171], [6.695, 5.638, 7.517]], "H": [[7.44, 6.113, 0.318], [8.393, 7.51, 8.789], [1.057, 6.524, 7.176], [8.654, 0.211, 4.002], [3.252, 8.749, 8.565], [5.399, 8.539, 5.978], [2.167, 5.244, 7.92], [0.842, 7.482, 9.015], [1.607, 8.172, 6.876], [4.586, 3.137, 6.777]], "Si": [[6.101, 9.146, 4.227], [1.573, 0.859, 5.253], [4.872, 4.392, 5.287], [4.113, 0.847, 6.759], [6.366, 2.44, 4.953], [6.959, 5.133, 5.714], [7.284, 7.391, 5.418], [3.828, 1.384, 3.393]]}}, "structure_relaxed_by_dft": {"cubic_cell_side_angstrom": 9.16, "positions_angstrom": {"C": [[2.642, 0.206, 0.048], [2.48, 2.214, 1.47], [9.15, 6.275, 7.166], [5.678, 2.256, 1.31], [5.16, 7.765, 0.061], [4.834, 8.326, 6.93], [6.38, 6.737, 2.462], [4.122, 8.944, 2.165], [1.262, 6.69, 0.403], [5.049, 6.894, 2.92], [5.195, 8.962, 1.077], [4.184, 4.169, 0.801], [9.129, 6.779, 2.906], [3.658, 3.307, 3.29], [7.497, 0.365, 0.344], [2.508, 1.8, 7.472], [5.329, 5.105, 7.243], [4.67, 4.508, 3.416], [8.666, 2.503, 8.076], [3.283, 8.203, 4.451], [8.36, 5.583, 2.938], [1.422, 4.539, 3.478], [7.281, 2.965, 8.589], [8.49, 0.78, 3.067], [3.164, 3.516, 1.886], [2.131, 3.358, 4.093], [6.891, 7.151, 7.302], [1.497, 2.761, 0.43], [3.301, 7.092, 5.534], [8.348, 3.226, 3.258], [3.732, 3.809, 8.507], [5.549, 1.342, 8.087], [6.985, 5.487, 2.648], [6.676, 0.312, 8.152], [4.199, 6.019, 7.702], [6.861, 3.105, 3.198], [1.848, 8.235, 3.726], [0.104, 9.152, 1.976], [1.21, 6.978, 3.621], [0.753, 5.319, 0.16], [0.497, 1.683, 8.961], [5.92, 8.133, 7.959], [3.409, 0.508, 5.017], [8.721, 3.763, 6.113], [1.803, 5.802, 4.178], [6.067, 4.265, 2.658], [2.333, 3.456, 5.57], [4.09, 5.61, 1.069], [3.373, 1.517, 0.421], [8.807, 0.688, 0.64], [1.997, 2.362, 6.257], [2.064, 4.596, 2.018], [8.76, 8.692, 7.126], [5.697, 3.767, 1.159], [1.022, 9.056, 6.943], [6.686, 8.992, 1.495], [8.206, 1.758, 6.879], [4.511, 6.558, 9.15], [8.342, 7.413, 7.7], [7.442, 5.292, 8.776], [6.454, 1.978, 2.367], [8.955, 5.127, 8.186], [2.862, 2.6, 8.623], [2.632, 8.542, 1.416], [1.632, 9.13, 2.418], [4.919, 1.252, 0.432], [3.113, 4.955, 7.6], [9.014, 4.482, 3.661], [2.248, 7.059, 1.248], [4.189, 5.777, 2.607], [1.21, 4.24, 0.842], [8.988, 3.825, 7.49], [1.547, 0.792, 8.136], [8.091, 2.501, 5.773], [4.046, 7.152, 6.681], [2.11, 1.375, 2.666], [9.083, 2.121, 3.282], [5.008, 3.656, 7.676], [2.651, 5.857, 5.24], [6.079, 2.692, 7.949], [7.773, 0.45, 7.136], [6.934, 4.071, 0.243], [3.041, 4.649, 6.033], [1.324, 2.065, 3.705], [4.537, 8.134, 3.427], [8.825, 4.833, 5.16], [7.229, 7.736, 1.962], [2.864, 5.886, 1.896], [8.77, 6.159, 5.703], [6.986, 0.697, 2.717], [8.583, 7.807, 2.158], [6.691, 5.64, 7.48]], "H": [[7.372, 6.152, 0.28], [8.394, 7.492, 8.785], [1.057, 6.517, 7.142], [8.662, 0.229, 4.016], [3.265, 8.747, 8.563], [5.394, 8.569, 5.989], [2.136, 5.256, 7.924], [0.887, 7.496, 8.966], [1.643, 8.159, 6.899], [4.564, 3.134, 6.785]], "Si": [[6.092, 0.007, 4.228], [1.564, 0.887, 5.278], [4.862, 4.452, 5.331], [4.089, 0.866, 6.766], [6.39, 2.49, 4.979], [7.003, 5.118, 5.703], [7.23, 7.366, 5.395], [3.808, 1.371, 3.38]]}}, "run_times": ["melt and quenches on learned NEPs in LAMMPS, and an anneal on PET-MAD-S 1.6, 6 runs (104 to 110 atoms): 3,988 to 6,692 s each on 4 vCPUs (AMD EPYC).", "r²SCAN+rVV10 relaxation in VASP, 5 runs (104 to 110 atoms): 281 to 1,026 s each on 16 vCPUs (AMD EPYC, Intel Xeon).", "r²SCAN response to a field in VASP, with no result, 2 runs: 36 to 61 s each on 16 vCPUs (AMD EPYC, Intel Xeon).", "r²SCAN+rVV10 elastic constants in VASP, 4 runs (107 to 110 atoms): 583 to 906 s each on 16 vCPUs (AMD EPYC, Intel Xeon).", "HSE06 levels in VASP, 4 runs (107 to 110 atoms): 51 to 822 s each on 16 vCPUs (AMD EPYC, Intel Xeon).", "r²SCAN optical spectrum in VASP, 4 runs (107 to 110 atoms): 200 to 365 s each on 16 vCPUs (AMD EPYC, Intel Xeon).", "r²SCAN response to a field in VASP, 2 runs (108 to 110 atoms): 1,180 to 1,270 s each on 16 vCPUs (AMD EPYC).", "r²SCAN+rVV10 force constants in VASP, 2 runs (108 to 110 atoms): 461 to 816 s each on 16 vCPUs (AMD EPYC)."]}